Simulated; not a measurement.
{"material": "A free film of polar orthorhombic (Pca2₁) HfO2 with (101) faces, 12 layers of cations thick, at its crystal's own lattice, with 3 × (H2O taken up) on each face of the cell, with 1 × (H⁺ taken off on the polarisation's positive face and H⁺ added on its negative one) in the cell", "series": ["A free film of polar orthorhombic (Pca2₁) HfO2 with (101) faces, at its crystal's own lattice, with 3 × (H2O taken up) on each face of the cell, with 1 × (H⁺ taken off on the polarisation's positive face and H⁺ added on its negative one) in the cell. What changes is the thickness.", "A free film of a compound in the phase polar orthorhombic (Pca2₁) with (101) faces, 12 layers of cations thick, at its crystal's own lattice, with 3 × (H2O taken up) on each face of the cell, with 1 × (H⁺ taken off on the polarisation's positive face and H⁺ added on its negative one) in the cell. What changes is the compound."], "method": "Plane-wave PAW DFT in VASP 6.6.1, with static nuclei and a 600 eV cutoff, on a neutral periodic film of Hf24O54H12 with 14 Å of vacuum and a dipole correction. It was cut from the crystal's r²SCAN+rVV10 structure (indexed on a cell of 5.225, 5.015 and 5.038 Å at 90.0°, 90.0° and 90.0°), with a face of 5.015 × 7.258 Å at 90.0°. Energies are on a 2×1 k-mesh that is shifted off Γ. Levels are on a 2×2 one with Γ, which can miss a band's edge, and so are HSE06's energies, as differences from r²SCAN+rVV10's. One-shot HSE06 is HSE06's energy and levels on r²SCAN+rVV10's orbitals, without self-consistency. There is no vibrational energy, substrate or electrode. The learned potential PET-MAD, with an electrostatic term of ours, relaxed 1618 arrangements of a face on 1 cut of the crystal, with the inside held, and then 48 whole films. It also relaxed 5 starts made from the forms that like films take at another thickness or strain, in a smaller cell or in a like compound. With steps from PET-MAD, r²SCAN+rVV10 relaxed 6 structures, and this is the lowest that keeps the phase. The others ended +0.00, +0.05, +0.11, +0.14 and +0.20 eV from it. No larger cell was searched, and no other phase unless this film or a like one fell into it. Every atom was free, with no symmetry. The other functionals' values are single points on that structure and on its crystal's. By our own marks, a film keeps its phase if at most a twentieth of its middle layers' bonds break, as few are new, and as vectors they lie within 0.35 Å of the crystal's on average. A bond that moves by over 1.2 Å counts as broken.", "known_errors": ["We have no measured energy for this sort of ending.", "The crystals' ionisation energies in HSE06, one-shot or self-consistent, against 9 from photoemission on oxides and GaN: 7% off on average (our mark is 10%), and 3 are too large in size; the changes between them are 71% off (mark 50%), and 24 of 27 go the right way. This missed our marks.", "A search with twice the effort, from another seed, found a lower form, by over 0.02 J/m², in 3 of 34 films with an ending or moved ions that keep their phase. The largest gain was 0.09 J/m², or 8% of their mean surface energy.", "The records give the forms so found, but a film with no such start may have missed as much.", "With hydrogen on the faces, the levels depend on which of several nearly tied arrangements is lowest. In 33 of our first 94 watered films with several forms, those within 0.1 eV of each other differed by over 0.5 eV in the vacuum's step, and by up to 1.9 eV, or 30% of an ionisation energy.", "In PBEsol, Quantum ESPRESSO's energies for each area differ from VASP's by 1.1% on average, in 82 of our bare films.", "On average over the 348 of our bare HfO2 films that had both, one-shot HSE06 differs from self-consistent HSE06 by 0.3% in the energy for each area, +0.05 eV (+0.6%) in the ionisation energy and +0.13 eV (+2.5%) in the gap.", "Another code, our DFT code, with its own PAW files, puts the polar, antipolar and tetragonal crystals' r²SCAN+rVV10 energies over the monoclinic's within 2.1 meV per cation of VASP's, and within 3.5%."], "doubts": ["Some of these results are doubtful; see the notes after them."], "thickness_at_the_crystal's_density_nm": 2.18, "r²SCAN+rVV10_phase": "Of the 81 bonds that its middle has as cut, it has broken 0, and it has made 0 new. As vectors they lie 0.02 Å from the crystal's. The coordination there is 6.8. So it keeps its phase.", "energies": {"about": "The film's energy over that of its crystal and the gases, for the area of its two faces, so it's their mean. The cell takes up 6 H2O, as free molecules at 0 K.", "surface_energy_J_per_m2": {"r²SCAN+rVV10": -0.076, "r²SCAN": -0.148, "PBEsol": -0.192, "LDA": -0.443, "one-shot HSE06": -0.063}, "the_compound's_usual_phase": "monoclinic (P2₁/c)", "the_film's_energy_over_that_phase's_crystal_and_the_gases_meV_per_cation": {"r²SCAN+rVV10": 30.4, "r²SCAN": 33.7, "PBEsol": 23.7, "LDA": -35.4, "one-shot HSE06": 60.0}, "its_own_crystal's_part_of_that_meV_per_cation": {"r²SCAN+rVV10": 44.8, "r²SCAN": 61.7, "PBEsol": 60.0, "LDA": 48.6, "one-shot HSE06": 71.9}, "coverage": "8.24 × (H2O taken up) per nm²", "energy_of_the_change_from_the_bare_film_eV": {"for": "the whole cell", "r²SCAN+rVV10": -11.787, "r²SCAN": -10.817, "PBEsol": -10.456, "LDA": -12.745, "one-shot HSE06": -9.611, "methods_agree_on_the_sign": "yes"}}, "r²SCAN+rVV10_stress": {"about": "The film's stress beyond its crystal's, as the mean of its two faces. It's positive where a face would shrink, and x is along the cell's first axis.", "surface_stress_N_per_m": {"xx": -0.53, "yy": 0.36, "xy": -0.56}}, "r²SCAN+rVV10_polarisation": {"the_crystal's_bound_charge_by_formal_charges": "0.91 e on each face of the cell (40 μC/cm²), positive on the bottom", "opposite_charge_of_the_moved_ions_e": 1, "cations'_mean_shift_against_the_anions_along_x_y_and_the_normal_A": {"in_the_crystal": [0.0, -0.199, -0.207], "in_the_film's_middle": [0.001, -0.203, -0.223]}, "about_that_shift": "The film's is the crystal's, plus the mean change in each middle cation's offset from the centre of the 8 anions that are its nearest in the unstrained crystal.", "that_shift_in_the_middle_along_the_crystal's_as_percent_of_it": 105}, "levels_eV": {"the_top's_vacuum_over_the_bottom's": {"r²SCAN+rVV10": -1.17, "r²SCAN": -1.18, "PBEsol": -1.04, "LDA": -0.98}, "about_the_edges": "Against the vacuum beside each face. The film's own edges are its last filled and first empty levels, wherever in the film they lie. The crystal's edges are those of the bulk, placed by the mean potential at the middle layers' cations, so they leave out surface states and confinement.", "the_film's_own_edges": {"r²SCAN+rVV10": {"top": {"ionisation_energy": 5.64, "electron_affinity": 1.02}, "bottom": {"ionisation_energy": 6.83, "electron_affinity": 2.21}, "gap": 4.62}, "one-shot HSE06": {"top": {"ionisation_energy": 6.4, "electron_affinity": 0.91}, "bottom": {"ionisation_energy": 7.58, "electron_affinity": 2.09}, "gap": 5.49}}, "the_crystal's_edges": {"r²SCAN+rVV10": {"top": {"ionisation_energy": 5.78, "electron_affinity": 0.87}, "bottom": {"ionisation_energy": 6.97, "electron_affinity": 2.05}, "gap": 4.91}, "one-shot HSE06": {"top": {"ionisation_energy": 6.54, "electron_affinity": 0.38}, "bottom": {"ionisation_energy": 7.72, "electron_affinity": 1.57}, "gap": 6.15}}, "change_in_the_crystal's_ionisation_energy_from_the_bare_film_as_the_faces'_mean": {"r²SCAN+rVV10": -0.36, "one-shot HSE06": -0.36, "methods_agree_on_the_sign": "yes"}}, "r²SCAN+rVV10_structure": {"about": "Coordinations are Hoppe's effective ones, with their weighted bond lengths. An anion's charge is Bader's, with its hydrogens'. A face's anions are those down to 1.2 Å under its outer layer of cations.", "space_group_within_0.05_A": "P1", "its_cut_leaves_two_like_faces": false, "the_crystal": {"coordination": 6.8, "bond_A": 2.131, "bader_charge_e": 2.66, "anions": ["4 O on 3 cations at 2.10 Å, -1.32 e", "4 O on 4 cations at 2.17 Å, -1.34 e"]}, "layers_of_cations_from_the_top": {"coordination": [6.2, 6.9, 6.8, 6.8, 6.8, 6.8, 6.8, 6.8, 6.8, 6.8, 7.2, 6.2], "bond_A": [2.111, 2.133, 2.131, 2.131, 2.131, 2.131, 2.131, 2.131, 2.13, 2.129, 2.153, 2.091], "bader_charge_e": [2.66, 2.67, 2.66, 2.66, 2.66, 2.66, 2.66, 2.66, 2.66, 2.66, 2.68, 2.66]}, "spacings_between_them_A": [1.776, 1.82, 1.808, 1.814, 1.81, 1.811, 1.815, 1.802, 1.813, 1.859, 1.694], "their_changes_from_the_crystal's_percent": [-2.1, 0.3, -0.3, 0.0, -0.2, -0.1, 0.1, -0.6, 0.0, 2.5, -6.6], "each_face's_anions_and_any_foreign_ones_inside": {"top": ["3 O on 3 cations at 2.11 Å, -1.31 e", "1 OH on 1 cation at 2.05 Å, -0.69 e", "2 OH on 2 cations at 2.20 Å, -0.70 e", "1 OH2 on 0 cations, -0.02 e", "1 OH2 on 1 cation at 2.23 Å, +0.01 e"], "bottom": ["2 O on 3 cations at 2.08 Å, -1.32 e", "2 OH on 1 cation at 1.99 Å, -0.67 e", "2 OH on 2 cations at 2.18 Å, -0.69 e", "1 OH on 3 cations at 2.24 Å, -0.67 e"]}, "cell_A": [[5.015, 0.0, 0.0], [0.0, 7.258, 0.0], [0.0, 0.0, 40.4]], "fractional_positions": {"H": "0.0293 0.8989 0.8266; 0.7162 0.7136 0.7961; 0.7963 0.2063 0.7954; 0.9162 0.9319 0.7910; 0.6732 0.5056 0.7811; 0.1311 0.5164 0.7494; 0.1283 0.9404 0.7476; 0.6577 0.7995 0.2153; 0.8161 0.4185 0.2135; 0.7660 0.1096 0.2070; 0.3069 0.7147 0.1769; 0.2768 0.0955 0.1734", "O": "0.8647 0.9155 0.8148; 0.6401 0.6415 0.7779; 0.7508 0.2857 0.7771; 0.9354 0.9391 0.7509; 0.0786 0.5724 0.7287; 0.4722 0.9604 0.7278; 0.5681 0.4484 0.7249; 0.0703 0.1983 0.7055; 0.9237 0.8164 0.6846; 0.4455 0.7047 0.6838; 0.5304 0.2092 0.6811; 0.9290 0.4557 0.6598; 0.5448 0.9559 0.6397; 0.0724 0.0766 0.6387; 0.4622 0.4716 0.6376; 0.0756 0.7155 0.6150; 0.4584 0.2153 0.5952; 0.9285 0.3389 0.5935; 0.5434 0.7285 0.5926; 0.9278 0.9746 0.5703; 0.5441 0.4734 0.5503; 0.0763 0.5986 0.5488; 0.4607 0.9879 0.5478; 0.0763 0.2336 0.5253; 0.4602 0.7327 0.5055; 0.9283 0.8577 0.5039; 0.5435 0.2467 0.5030; 0.9272 0.4929 0.4807; 0.5444 0.9915 0.4606; 0.0765 0.1169 0.4591; 0.4601 0.5059 0.4581; 0.0760 0.7516 0.4356; 0.4612 0.2512 0.4157; 0.9279 0.3768 0.4144; 0.5432 0.7646 0.4133; 0.9293 0.0112 0.3909; 0.5463 0.5092 0.3708; 0.0767 0.6348 0.3692; 0.4636 0.0252 0.3686; 0.0858 0.2731 0.3476; 0.4629 0.7693 0.3266; 0.9302 0.8925 0.3246; 0.5523 0.2818 0.3224; 0.9428 0.5266 0.2984; 0.0694 0.1663 0.2827; 0.5293 0.0249 0.2804; 0.4690 0.5461 0.2801; 0.0726 0.7988 0.2555; 0.4057 0.3008 0.2367; 0.5426 0.7942 0.2344; 0.8651 0.4794 0.2338; 0.8645 0.1227 0.2274; 0.3296 0.0051 0.1895; 0.2859 0.5947 0.1870", "Hf": "0.7252 0.1865 0.7297; 0.7106 0.7176 0.7250; 0.2755 0.4378 0.6866; 0.2690 0.9714 0.6803; 0.7348 0.6959 0.6415; 0.7344 0.2309 0.6352; 0.2710 0.9542 0.5966; 0.2702 0.4893 0.5907; 0.7341 0.2135 0.5517; 0.7345 0.7479 0.5458; 0.2706 0.4728 0.5069; 0.2702 0.0070 0.5010; 0.7343 0.7315 0.4621; 0.7343 0.2663 0.4562; 0.2713 0.9914 0.4173; 0.2701 0.5246 0.4111; 0.7363 0.2510 0.3722; 0.7350 0.7844 0.3669; 0.2729 0.5068 0.3273; 0.2706 0.0460 0.3221; 0.7391 0.7668 0.2838; 0.7211 0.2958 0.2735; 0.2530 0.0388 0.2385; 0.2605 0.5629 0.2350"}}, "notes_on_the_results": {"doubts": ["The bare film that its change counts from is only metastable, 0.42 J/m² over one that has left the phase, in r²SCAN+rVV10.", "Some of its molecules are on no cation, and can turn at little cost, so its levels and the vacuum's step are those of just one of many nearly tied arrangements."]}, "run_times": ["a crystal's r²SCAN+rVV10 relaxation in VASP, with steps from PET-MAD (12 atoms): 430 s on 8 vCPUs (AMD EPYC).", "a search of the faces with the learned potential PET-MAD, 5 runs (72 to 90 atoms): 384 to 1,157 s each on 16 vCPUs (AMD EPYC, Intel Xeon).", "a film's r²SCAN+rVV10 relaxation in VASP, with steps from PET-MAD, 22 runs (72 to 90 atoms): 762 to 8,532 s each on 16 vCPUs (AMD EPYC, Intel Xeon).", "relaxations with the learned potential PET-MAD, 6 runs (72 to 90 atoms): 39 to 187 s each on 8 vCPUs (AMD EPYC, Intel Xeon).", "a film's single points in VASP, in r²SCAN+rVV10, r²SCAN, PBEsol and the LDA, with Bader's charges by critic2, 2 runs (72 to 90 atoms): 1,744 to 2,392 s each on 16 vCPUs (AMD EPYC, Intel Xeon).", "a film's one-shot HSE06 single point in VASP, after one in r²SCAN+rVV10 (90 atoms): 1,316 s on 32 vCPUs (Intel Xeon).", "a crystal's single points in VASP, in r²SCAN+rVV10, r²SCAN, PBEsol and the LDA, with Bader's charges by critic2, 2 runs (12 atoms): 183 to 257 s each on 8 vCPUs (AMD EPYC).", "a crystal's one-shot HSE06 single point in VASP, after one in r²SCAN+rVV10, 3 runs (12 atoms): 124 to 227 s each on 8 vCPUs (AMD EPYC).", "a crystal's r²SCAN+rVV10 relaxation in VASP, with steps from PET-MAD (12 atoms): 473 s on 16 vCPUs (AMD EPYC).", "a crystal's single points in VASP, in r²SCAN+rVV10, r²SCAN, PBEsol and the LDA, with Bader's charges by critic2 (12 atoms): 176 s on 16 vCPUs (AMD EPYC).", "a film's r²SCAN+rVV10 single point in VASP, as a triplet (72 atoms): 2,502 s on 16 vCPUs (AMD EPYC).", "a film's one-shot HSE06 single point in VASP, after one in r²SCAN+rVV10 (72 atoms): 1,562 s on 16 vCPUs (AMD EPYC).", "a molecule's r²SCAN+rVV10 relaxation in VASP, and its single points in the other functionals (3 atoms): 457 s on 16 vCPUs (AMD EPYC)."]}